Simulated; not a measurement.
{"material": "amorphous SiO₂/largely crystalline HfO₂ with an oxide layer of 75% Sm and 25% Zr", "family": "dipole layers between amorphous silica and largely crystalline hafnia", "design": {"dopant": "Zr", "codopant": "Sm", "share": 75}, "added_cations_1e14_per_cm2": {"Sm": 5.44, "Zr": 1.81}, "method": "Learned potentials made this structure. NEP89 quenched the two films, and PET-MAD relaxed them, and then, with every mass set to 25 u, melted the middle of the stack at 5000 K, held it at 3200 K for 4.5 ps, cooled it to 1400 K in 9 ps and then to 100 K, and relaxed it. r²SCAN in our DFT code at 500 eV (PAW, Γ point, dipole correction) then relaxed it for up to 12 steps, towards 0.12 eV/Å. Atoms tagged 0 stayed where the potentials put them, and those tagged 2 moved as one body. The undoped stacks' and crystalline oxides' values were calculated beforehand in our DFT code, with the same PAW files. A threshold shift is the vacuum step of a blank, which is the same stack with a layer of HfO₂, less this stack's. The learned potential is poor for open 4f shells, so it melted Y in place of Sm, and only the DFT relaxation tells the two apart. There Sm is trivalent, with its 4f electrons held in the core, so their levels are left out of the gap.", "check_against_measurements": "This method missed its check: for six elements, differences between mean shifts were 0.32 V off, where 0.25 was allowed and predicting no change gives 0.44. That supports a large change's direction, and not its size. The other quantities are unchecked. No measured shift was compared for Sm. No measured shift was compared for Zr.", "limits": "There is no silicon channel, gate metal or fixed charge, and the layer was put at the interface by hand. The potentials have no explicit long-range electrostatics. PET-MAD's energies favour large dipoles more than r²SCAN's do, so it probably exaggerates differences between layers. The slab's free faces can set its gap. The melt's height is fixed by an assumed volume for each oxide, which the added thickness mostly repeats.", "note": "This is one small glass. Its step scatters from glass to glass by 0.6 to 1.2 V, depending on the layer, so only the mean of many is a prediction. A state's shares are as our DFT code divides it among the atoms, and another division would give other shares.", "caution": "Some of these results are doubtful; see the notes after them.", "zero_of_the_shifts": "The blank only adds HfO₂ to HfO₂, which should shift nothing, yet its vacuum step lies 0.26 ± 0.05 V from that of the stack with no layer, for an unknown cause. So the zero of these shifts is unsure by about that much, and those from the blank were mostly more negative than the measured ones.", "threshold_shift_of_all_cells_V": {"mean": -0.406, "standard_error": 0.067, "cells": 128, "mean_from_the_stack_with_no_layer": -0.142}, "r2SCAN": {"vacuum_step_hafnia_less_silica_eV": -1.876, "slab_gap_eV": 3.67, "highest_filled_state_shares": {"O": 0.95, "Si": 0.03, "Hf": 0.0, "Zr": 0.0, "Sm": 0.02}, "lowest_empty_state_shares": {"O": 0.39, "Si": 0.0, "Hf": 0.6, "Zr": 0.0, "Sm": 0.0}, "threshold_shift_V": 0.216, "largest_force_left_eV_per_angstrom": 0.11, "dopants": {"Sm": {"effective_coordination_number": 5.49, "oxygen_bond_angstrom": 2.336, "share_of_its_oxygens_on_Si": 0.52, "share_of_its_oxygens_on_Hf": 0.63}, "Zr": {"effective_coordination_number": 5.15, "oxygen_bond_angstrom": 2.079, "share_of_its_oxygens_on_Si": 0.0, "share_of_its_oxygens_on_Hf": 1.0}}, "Si_O_Si_bridges": 40, "oxygens_on_one_Si": 16, "O_O_bonds": 0}, "structure_from_the_learned_potentials": {"cell_angstrom": [10.5, 10.5, 29.0], "elements": "O O O O O O Si O O O O Si O Si O O O O O O Si Si O O O Si O O Si Si O O Si O O O Si Si O O O Si O Si O Si O O O O O Si Si Si O O Si Si O Si O Si O Si O O O Si O O O Si O Hf Hf O O Hf O Hf Hf O O Hf O O Hf O O O O O Hf Hf Hf O O O O O O Hf O Hf O O O Hf O Hf O Hf Hf Hf O O Hf O O O O O O Hf O O O O O O O O Hf O O O Hf Hf O O Hf Hf O O Zr Sm Sm Sm O O O O O O Sm O O Sm Zr Sm O O O O O", "tags": "011100101001001010101011100101000010110010110100011001110010010011011101122211221122222221111111222122221222111221111121211112221121122121222111111111111111111111111", "positions_angstrom": [[5.513, 0.102, 5.469], [9.502, 0.506, 9.565], [1.158, 3.951, 15.8], [8.976, 4.005, 11.087], [1.048, 9.253, 6.233], [4.401, 6.578, 8.357], [4.353, 3.587, 9.657], [0.268, 1.223, 5.428], [6.662, 0.348, 9.892], [9.171, 1.807, 7.414], [7.974, 6.078, 5.3], [8.29, 2.984, 12.142], [6.774, 4.021, 6.278], [9.333, 6.546, 8.041], [8.173, 9.257, 11.127], [2.059, 8.61, 8.546], [10.237, 8.477, 13.296], [5.366, 3.629, 8.36], [9.514, 6.261, 9.645], [2.837, 3.448, 8.92], [5.132, 7.698, 9.343], [8.251, 4.642, 6.078], [4.18, 4.864, 10.648], [7.484, 7.664, 13.079], [8.974, 3.061, 13.616], [6.03, 10.327, 8.483], [4.247, 4.987, 6.315], [6.263, 7.48, 10.526], [10.263, 1.562, 8.566], [2.362, 8.719, 10.119], [8.074, 7.434, 7.487], [4.642, 2.486, 6.061], [9.298, 1.867, 5.794], [9.106, 3.44, 5.356], [2.086, 10.255, 10.546], [2.879, 0.58, 5.968], [8.23, 0.226, 10.49], [0.329, 9.884, 13.838], [4.71, 0.629, 7.942], [7.489, 8.835, 5.373], [0.842, 0.509, 12.755], [4.408, 0.924, 6.352], [1.73, 7.634, 11.083], [2.155, 0.783, 11.793], [7.22, 0.104, 7.43], [4.855, 5.862, 14.898], [5.75, 8.758, 8.246], [9.016, 5.047, 7.468], [2.831, 7.26, 6.412], [1.935, 2.306, 11.236], [4.709, 2.282, 10.514], [1.318, 0.357, 6.348], [1.547, 7.996, 7.139], [1.619, 3.346, 10.011], [5.934, 2.821, 16.469], [1.075, 4.765, 10.7], [7.268, 7.373, 6.053], [4.265, 6.544, 6.735], [5.867, 9.519, 12.459], [5.257, 3.793, 6.747], [1.049, 0.831, 7.885], [6.892, 8.385, 11.795], [5.643, 7.14, 6.093], [7.098, 10.354, 5.818], [6.743, 3.142, 12.593], [3.977, 8.365, 10.284], [0.276, 7.023, 7.421], [0.111, 6.881, 13.504], [4.509, 6.939, 13.662], [0.252, 2.89, 9.276], [8.124, 0.929, 5.156], [9.989, 5.299, 10.882], [9.319, 7.032, 19.166], [0.35, 1.891, 23.413], [0.35, 7.146, 23.412], [5.603, 3.044, 23.835], [7.338, 4.815, 18.076], [4.992, 8.086, 17.335], [9.104, 8.296, 23.836], [9.101, 9.731, 22.308], [0.33, 5.623, 19.392], [8.64, 2.889, 16.287], [2.095, 8.294, 23.838], [7.35, 7.148, 23.417], [7.35, 0.642, 21.827], [3.849, 0.642, 21.825], [2.1, 4.48, 22.315], [5.6, 8.296, 23.844], [9.1, 5.854, 23.785], [5.629, 4.94, 20.097], [0.369, 9.591, 17.982], [5.477, 6.572, 16.228], [1.575, 5.871, 15.761], [8.71, 8.712, 18.065], [0.433, 0.302, 19.618], [9.016, 4.66, 20.128], [7.354, 3.368, 22.02], [3.85, 5.893, 21.83], [0.353, 5.885, 21.832], [1.348, 6.209, 17.781], [0.352, 3.359, 22.023], [3.85, 7.144, 23.416], [5.597, 0.604, 23.782], [2.099, 9.729, 22.306], [3.497, 0.508, 12.658], [0.35, 8.609, 22.013], [2.103, 5.852, 23.786], [5.602, 4.485, 22.311], [5.768, 9.329, 15.732], [3.735, 0.448, 19.658], [3.696, 0.504, 15.582], [5.6, 9.732, 22.312], [9.104, 4.482, 22.314], [7.434, 0.612, 19.7], [3.835, 4.492, 18.165], [1.312, 1.308, 16.563], [2.112, 9.946, 16.683], [1.719, 6.554, 13.604], [2.098, 3.041, 23.843], [7.005, 2.501, 19.256], [3.85, 3.367, 22.026], [7.303, 10.343, 17.869], [2.038, 4.871, 20.222], [3.77, 5.754, 19.715], [1.973, 1.596, 19.293], [9.099, 0.601, 23.78], [3.851, 8.616, 22.027], [0.35, 0.635, 21.828], [8.645, 8.326, 16.247], [2.145, 9.765, 20.233], [7.349, 5.894, 21.832], [10.243, 6.362, 14.985], [5.622, 3.608, 18.257], [9.1, 3.044, 23.84], [5.598, 5.854, 23.784], [5.926, 4.709, 14.519], [7.35, 1.898, 23.409], [7.502, 6.084, 19.625], [7.349, 8.616, 22.026], [2.099, 0.599, 23.779], [3.849, 1.894, 23.411], [7.077, 3.131, 14.755], [9.025, 9.782, 20.129], [4.506, 1.866, 18.345], [8.809, 3.278, 18.292], [5.559, 1.26, 12.096], [2.146, 3.062, 17.636], [10.406, 2.275, 15.14], [0.197, 3.907, 18.357], [9.618, 0.142, 14.595], [9.384, 1.58, 19.183], [3.428, 5.229, 15.318], [3.234, 8.198, 16.169], [3.917, 9.945, 17.898], [7.775, 9.208, 14.574], [1.621, 9.525, 14.748], [6.412, 1.207, 14.573], [4.028, 9.163, 14.173], [5.384, 0.773, 16.476], [3.141, 6.225, 11.921], [9.936, 6.097, 12.264], [8.218, 1.411, 11.606], [4.062, 7.459, 18.985], [5.612, 10.25, 20.194], [6.88, 7.701, 18.59]]}, "structure_after_r2SCAN": {"cell_angstrom": [10.5, 10.5, 29.0], "elements": "O O O O O O Si O O O O Si O Si O O O O O O Si Si O O O Si O O Si Si O O Si O O O Si Si O O O Si O Si O Si O O O O O Si Si Si O O Si Si O Si O Si O Si O O O Si O O O Si O Hf Hf O O Hf O Hf Hf O O Hf O O Hf O O O O O Hf Hf Hf O O O O O O Hf O Hf O O O Hf O Hf O Hf Hf Hf O O Hf O O O O O O Hf O O O O O O O O Hf O O O Hf Hf O O Hf Hf O O Zr Sm Sm Sm O O O O O O Sm O O Sm Zr Sm O O O O O", "tags": "011100101001001010101011100101000010110010110100011001110010010011011101122211221122222221111111222122221222111221111121211112221121122121222111111111111111111111111", "positions_angstrom": [[5.513, 0.102, 5.469], [9.519, 0.494, 9.553], [1.277, 4.187, 15.762], [8.982, 4.153, 11.06], [1.048, 9.253, 6.233], [4.401, 6.578, 8.357], [4.348, 3.565, 9.63], [0.268, 1.223, 5.428], [6.664, 0.376, 9.875], [9.171, 1.807, 7.414], [7.974, 6.078, 5.3], [8.258, 3.089, 12.043], [6.774, 4.021, 6.278], [9.333, 6.546, 8.041], [8.165, 9.299, 11.113], [2.059, 8.61, 8.546], [10.074, 8.616, 13.223], [5.366, 3.629, 8.36], [9.53, 6.349, 9.66], [2.837, 3.448, 8.92], [5.125, 7.698, 9.326], [8.251, 4.642, 6.078], [4.247, 4.84, 10.612], [7.504, 7.606, 12.97], [8.922, 3.184, 13.516], [6.03, 10.327, 8.483], [4.247, 4.987, 6.315], [6.279, 7.447, 10.459], [10.263, 1.562, 8.566], [2.367, 8.76, 10.1], [8.074, 7.434, 7.487], [4.642, 2.486, 6.061], [9.298, 1.867, 5.794], [9.106, 3.44, 5.356], [2.086, 10.314, 10.449], [2.879, 0.58, 5.968], [8.23, 0.263, 10.47], [0.106, 10.063, 13.713], [4.71, 0.629, 7.942], [7.489, 8.835, 5.373], [0.709, 0.564, 12.576], [4.408, 0.924, 6.352], [1.715, 7.699, 11.07], [2.075, 0.831, 11.701], [7.22, 0.104, 7.43], [4.908, 5.991, 14.669], [5.75, 8.758, 8.246], [9.016, 5.047, 7.468], [2.831, 7.26, 6.412], [1.898, 2.382, 11.23], [4.614, 2.221, 10.431], [1.318, 0.357, 6.348], [1.547, 7.996, 7.139], [1.601, 3.38, 9.97], [5.734, 2.907, 16.26], [1.097, 4.817, 10.637], [7.268, 7.373, 6.053], [4.265, 6.544, 6.735], [5.864, 9.474, 12.371], [5.257, 3.793, 6.747], [1.049, 0.831, 7.885], [6.892, 8.345, 11.717], [5.643, 7.14, 6.093], [7.098, 10.354, 5.818], [6.702, 3.233, 12.468], [3.978, 8.379, 10.269], [0.276, 7.023, 7.421], [0.205, 7.131, 13.512], [4.667, 7.061, 13.431], [0.233, 2.904, 9.262], [8.124, 0.929, 5.156], [10.04, 5.406, 10.894], [9.082, 7.118, 18.936], [0.081, 1.97, 23.141], [0.082, 7.225, 23.139], [5.334, 3.123, 23.562], [7.089, 4.941, 17.837], [4.887, 8.242, 17.224], [8.835, 8.374, 23.564], [8.832, 9.81, 22.035], [0.095, 5.77, 19.252], [8.508, 3.021, 16.117], [1.826, 8.372, 23.565], [7.081, 7.226, 23.144], [7.081, 0.721, 21.554], [3.581, 0.72, 21.552], [1.832, 4.559, 22.042], [5.332, 8.374, 23.572], [8.832, 5.932, 23.513], [5.323, 5.069, 19.821], [0.093, 9.642, 17.782], [5.258, 6.715, 16.088], [1.797, 6.17, 15.736], [8.537, 8.805, 17.843], [0.189, 0.448, 19.377], [8.737, 4.768, 19.915], [7.085, 3.447, 21.748], [3.582, 5.972, 21.557], [0.085, 5.963, 21.56], [1.487, 6.345, 17.904], [0.083, 3.438, 21.75], [3.581, 7.223, 23.144], [5.329, 0.683, 23.509], [1.83, 9.808, 22.034], [3.369, 0.515, 12.604], [0.082, 8.687, 21.741], [1.834, 5.93, 23.514], [5.333, 4.563, 22.038], [5.45, 9.435, 15.558], [3.476, 0.563, 19.451], [3.385, 0.647, 15.412], [5.331, 9.811, 22.04], [8.835, 4.561, 22.041], [7.188, 0.712, 19.433], [3.702, 4.795, 17.768], [1.083, 1.4, 16.729], [1.868, 10.035, 16.586], [1.852, 7.186, 13.662], [1.83, 3.12, 23.57], [6.744, 2.598, 19.014], [3.582, 3.446, 21.753], [7.076, 10.416, 17.619], [1.809, 4.791, 19.958], [3.427, 5.943, 19.38], [1.737, 1.749, 19.397], [8.83, 0.68, 23.508], [3.582, 8.694, 21.755], [0.081, 0.714, 21.556], [8.463, 8.339, 16.054], [1.89, 9.822, 19.936], [7.08, 5.973, 21.56], [10.452, 6.529, 14.995], [5.38, 3.747, 18.015], [8.832, 3.122, 23.567], [5.33, 5.932, 23.512], [6.071, 4.903, 14.445], [7.082, 1.977, 23.137], [7.223, 6.183, 19.393], [7.081, 8.694, 21.753], [1.83, 0.678, 23.506], [3.581, 1.973, 23.138], [7.01, 3.201, 14.62], [8.784, 9.9, 19.883], [4.161, 2.08, 18.187], [8.548, 3.425, 18.104], [5.517, 1.234, 12.06], [1.961, 3.294, 17.748], [10.45, 2.526, 15.056], [-0.128, 4.19, 18.086], [9.415, 0.352, 14.431], [9.146, 1.718, 18.967], [3.421, 5.336, 14.778], [2.909, 8.145, 16.124], [3.724, 10.08, 17.672], [7.548, 9.346, 14.391], [1.345, 9.734, 14.7], [6.256, 1.277, 14.424], [3.666, 9.086, 13.988], [5.086, 0.891, 16.232], [3.121, 6.168, 11.922], [10.198, 6.142, 12.318], [8.234, 1.511, 11.519], [3.97, 7.674, 18.895], [5.364, 10.36, 19.932], [6.666, 7.82, 18.378]]}, "notes_on_the_results": {"known_limit": "Where our DFT code holds a lanthanide's 4f shell in the core, it uses pslibrary's PAW files with an added f projector. That projector was set by agreement with VASP, so a repeat in VASP isn't wholly independent. "}, "run_times": ["melt and quench of 2 cells with the learned potential PET-MAD, 64 runs (165 atoms): 2,221 to 6,675 s each on 4 vCPUs (AMD EPYC, Intel Xeon).", "r²SCAN relaxation in our DFT code, 128 runs (165 atoms): 161 to 1,222 s each on 16 vCPUs (AMD EPYC, Intel Xeon).", "HSE06 single point in our DFT code, 4 runs (165 atoms): 526 to 1,057 s each on 16 vCPUs (AMD EPYC, Intel Xeon)."]}